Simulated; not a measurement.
{"formula": "Rb3DyCl6", "space_group": "P2_1/c", "property": "relaxed structure and formation energy", "method": {"name": "r²SCAN+rVV10", "program": "our DFT code"}, "notes": ["A learned potential took the relaxation's first steps, and DFT finished it. No distortion of lower symmetry was looked for, except any that an order of spins or orbitals brings, so the crystal may be unstable against one.", "The hull is built from a list of measured and predicted phases of these elements, in the same method. Most of those were relaxed by a learned potential and then loosely by DFT, which in a few left the potential's cell as it was.", "A label such as Rb1 counts that element's sites, in the structure's order.", "The formation energy is relative to bcc Rb, hcp Dy (taken without spin, though weak 5d moments would lower that metal by about 20 meV per atom in r²SCAN with 4f frozen) and Cl₂ molecules.", "Dy is calculated as trivalent, with its 4f electrons held in the core, so their moment and levels are left out. Its PAW file is pslibrary's, regenerated with an added f projector that was set by agreement with VASP.", "Holding 4f in the core leaves false steps in formation energy from one lanthanide to the next. The energy above the hull mostly cancels these steps. A frozen 4f shell overstates the lanthanides' contraction. In our r²SCAN tests against measured cells, insulators' volumes were typically 2% too large with Pr or Nd and 1 to 2% too small with Dy to Tm, against 0.5% too large with Y, La or Lu.", "The gap in r²SCAN+rVV10 is usually too narrow, but the 4f levels that are left out, above all Pr's and Tb's, can really lie inside a wide gap, and make the real one narrower still."], "values": {"formation_energy_eV_per_atom": -2.506, "energy_above_hull_meV_per_atom": 20, "band_gap_eV": 5.97, "gap_is_direct": false, "least_direct_gap_eV": 6.09, "density_g_per_cm3": 3.18, "volume_Å3_per_atom": 32.99, "magnetic_order_without_4f_moments": "none", "dimensions_of_bonding": 3, "is_polar": false, "nearest_neighbours_Å": {"Dy–Cl": 2.63, "Rb–Cl": 3.16}, "neighbours": {"Rb1": "6 Cl (2 at 3.16, 2 at 3.17 and 2 at 3.23 Å) [RbCl₆ octahedron, angles 83 to 97°]", "Rb2": "8 Cl at 3.23 to 4.02 Å [1 more Cl at 4.58 Å]", "Dy": "6 Cl (4 at 2.63 and 2 at 2.65 Å) [DyCl₆ octahedron]", "Cl1": "1 Dy at 2.63 Å and 4 Rb at 3.17 to 3.69 Å", "Cl2": "1 Dy at 2.65 Å and 4 Rb (3 at 3.23 to 3.43 and 1 at 4.02 Å)", "Cl3": "1 Dy at 2.63 Å and 3 Rb (1 at 3.16, 1 at 3.23 and 1 at 3.25 Å)"}, "lowest_mixture_of_other_formulas": [{"formula": "Rb2DyCl5", "space_group": "Pnma", "share_of_atoms": 0.8, "formation_energy_eV_per_atom": -2.552, "structure_is_by_analogy": true}, {"formula": "RbCl", "space_group": "Pm-3m", "share_of_atoms": 0.2, "formation_energy_eV_per_atom": -2.282, "structure_is_from": "the Materials Project"}], "energy_above_that_mixture_meV_per_atom": -9}, "structure": {"cell": {"a": 7.486, "b": 8.166, "c": 12.907, "beta": 123.24}, "sites": [["Rb", "2a", 0, 0, 0], ["Rb", "4e", 0.214, 0.0795, 0.746], ["Dy", "2d", 0.5, 0, 0.5], ["Cl", "4e", 0.1618, 0.1688, 0.4501], ["Cl", "4e", 0.2713, 0.7272, 0.4293], ["Cl", "4e", 0.3983, 0.0521, 0.273]], "relaxed_in": "r²SCAN+rVV10", "before_relaxation": {"source": "a calculated one from the Alexandria database", "space_group": "P2_1/c", "cell": {"a": 7.8, "b": 8.226, "c": 13.509, "beta": 124.47}, "sites": [["Rb", "2a", 0, 0, 0], ["Rb", "4e", 0.2188, 0.0676, 0.7441], ["Dy", "2d", 0.5, 0, 0.5], ["Cl", "4e", 0.1747, 0.1769, 0.448], ["Cl", "4e", 0.2624, 0.7339, 0.4279], ["Cl", "4e", 0.3979, 0.0513, 0.2786]]}}, "notes_on_the_results": {"notes": ["The crystal lies 20 meV per atom above another structure of this formula, one from the Materials Project in space group C2/c. That structure has a formation energy of −2.526 eV per atom and 31.0 Å³ per atom, and is listed with 40 atoms in its primitive cell. On its own mesh of k-points, that structure's gap is 5.6 eV in r²SCAN+rVV10.", "The RbCl in the mixture lies 5 meV per atom below its usual form, which is in space group Fm-3m (COD 9009736).", "No moments survive from a start with parallel spins.", "The band gap is indirect, from the zone-boundary point k = (0.5, 0, 0) to Γ. The least direct gap lies at Γ. Here k is in the reciprocal axes of the conventional cell."], "on_the_method": {"known_error": "On compounds with a large volume per atom in our tests, it missed measured formation enthalpies by 0.06 eV per atom and volumes by 1.7% on average. Its competing phases and elements may have used any of our builds. Put on one zero, their energies agreed within 0.13 meV per atom in nine of ten, but about one magnetic run in fifty ended in another state."}}, "run_times": {"relaxation_and_ground_state": ["The learned potential PET-OMat, first guess at the structure, which DFT may not use (20 atoms): 12 s on 4 vCPUs (AMD EPYC).", "Our DFT code, r²SCAN+rVV10 single point, 2 runs (20 atoms): 9 s (18 k-points, spin-polarised) and 19 s (60 k-points) on 16 vCPUs (Intel Xeon).", "Our DFT code, r²SCAN+rVV10 relaxation (20 atoms, 18 k-points, 5 steps): 11 s on 16 vCPUs (Intel Xeon).", "Our DFT code, r²SCAN+rVV10 single point with band energies, 2 runs (20 atoms, 18 k-points): 24 s (bands at 45 k-points) and 42 s (bands at 69 k-points) on 16 vCPUs (Intel Xeon).", "Together these used 29 vCPU-minutes."]}}